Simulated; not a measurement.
{"formula": "Cs4Pm3BiS8", "space_group": "R-3m", "property": "refractive index and optical absorption", "method": {"name": "r²SCAN+rVV10 by independent particles, moved to HSE06's gap, without excitons, local fields, phonons or spin–orbit coupling", "program": "our DFT code", "known_error": "We have no test with 4f electrons held in the core, and in our tests on 54 other crystals with direct gaps over 1.2 eV, it missed the refractive index measured below the gap by 3% on average."}, "notes": ["If p, d or f levels of Bi form a band edge, spin–orbit coupling mixes them, which can brighten a weak or forbidden transition, though not one that parity forbids, and can shrink the spread between polarisations. The 4f electrons of Pm are held in the core, so every transition from or to them is missing, and the real crystal can absorb light below these onsets.", "The onsets share the error of HSE06's gap. In our tests on six semiconductors with 4f electrons in the core, HSE06's gap was narrower than the measured one, mostly an edge of absorption, by 0.35 eV on average and by up to 0.6.", "The remaining notes are on the crystal's structure and ground state.", "Pm is calculated as trivalent, with its 4f electrons held in the core, so their moment and levels are left out. Its PAW file is pslibrary's, regenerated with an added f projector that was set by agreement with VASP.", "The gap in r²SCAN+rVV10 is usually too narrow, but the 4f levels that are left out, above all Pr's and Tb's, can really lie inside a wide gap, and make the real one narrower still.", "The ground state's values with spin–orbit coupling are our DFT code's without it, plus the changes that VASP finds in r²SCAN, since our DFT code can't add it with our PAW files that hold 4f electrons in the core."], "values": {"refractive_index_at_long_wavelengths": 2.29, "electronic_permittivity": 5.24, "refractive_index_at_589_nm": 2.42, "refractive_index_at_589_nm_by_polarisation": {"across c": 2.47, "along c": 2.32}, "birefringence_at_long_wavelengths": 0.108, "birefringence_at_589_nm": 0.143, "abbe_number": 13, "onset_of_direct_absorption_at_1_per_μm_eV": 3.38, "onset_above_band_gap_eV": 0.49, "onset_of_direct_absorption_at_10_per_μm_eV": 3.81, "direct_absorption_at_589_nm_per_μm": 0, "efficiency_of_an_ideal_solar_cell_0.5_μm_thick_by_direct_absorption_percent": 1.7}, "structure": {"cell": {"a": 8.346, "c": 24.122}, "sites": [["Cs", "3a", 0, 0, 0], ["Cs", "9e", 0.5, 0, 0], ["Pm", "9d", 0.5, 0, 0.5], ["Bi", "3b", 0, 0, 0.5], ["S", "6c", 0, 0, 0.2292], ["S", "18h", 0.1662, 0.8338, 0.1038]], "relaxed_in": "r²SCAN+rVV10", "starting_structure": "a calculated one from the Alexandria database"}, "ground_state": {"method": "r²SCAN+rVV10", "program": "our DFT code", "energy_above_hull_meV_per_atom": 0, "magnetic_order_without_4f_moments": "none"}, "notes_on_the_results": {"notes": ["Every transition is moved up by 0.62 eV, which makes the least direct gap 3.25 eV, as in HSE06. The band gap in HSE06 is 2.89 eV, and without phonons nothing is absorbed between the two. The calculated cell is nearly 4 copies of a smaller one, whose bands it folds together, so the least direct gap here may be an indirect gap of that smaller cell.", "The transition across r²SCAN+rVV10's least direct gap, at Γ in this cell's folded zone, is weak: its Kane energy 2|p|²/m is 0.40 eV, as a mean over polarisations (0.56 across c and 0.09 along c). Several states lie at each end, and the Kane energy is summed over those at one end. The first transition at that point whose mean Kane energy is 1 eV or more lies 0.39 eV higher.", "Some polarisation reaches 1 per μm at 3.33 eV, and at 3.58 eV all of them do, a spread of 0.25 eV. By axis, it is first reached at 3.33 eV across c and 3.58 eV along c.", "Up to 10 eV, the mean ε₂, smoothed by 0.1 eV, has peaks of 7.6 at 5.0 eV and 6.7 at 7.6 eV.", "Sunlight (AM1.5G) offers 2.5 mA/cm² above the band gap of 2.89 eV, of which a film 500 nm thick on a mirror, with no reflection at its front, absorbs 0.7 by direct transitions. With only the radiative loss of a perfect absorber with that gap, a film's efficiency would be 1.7%."]}, "run_times": {"this_property": ["Our DFT code, HSE06 single point with band energies (16 atoms, 25 k-points, bands at 3 k-points): 3.6 min on 16 vCPUs (Intel Xeon).", "Our DFT code, r²SCAN+rVV10 single point with independent-particle optics (16 atoms, 50 k-points, 166 bands, k·p interpolation between the k-points): 2.2 min on 4 vCPUs (Intel Xeon).", "Our DFT code, r²SCAN+rVV10 single point with independent-particle optics (16 atoms, 50 k-points, 1 k-point for the optics, 51 empty bands): 68 s on 4 vCPUs (Intel Xeon).", "Together these used 71 vCPU-minutes."]}}